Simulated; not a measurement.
{"formula": "SrZrPt", "space_group": "P4/nmm", "property": "plasma frequency and Fermi velocity", "method": {"name": "r²SCAN", "program": "The DFT code and BoltzTraP2 26.3.1", "known_error": "In our tests on 28 metals, its plasma frequencies missed the measured ones by 13% in the median and were mostly too high, most of all in the magnets Fe and FeSn, at 1.7 and 2.6 times the measured."}, "notes": ["BoltzTraP2 interpolated the bands from 128 irreducible k-points. The sums over the Fermi surface are at 300 K, without spin–orbit coupling. The plasma frequency is Drude's, unscreened. All electrons are taken to have one mean free path λ, which isn't calculated. Correlations that make electrons heavier are left out."], "structure": {"origin_choice": 2, "cell": {"a": 4.76, "c": 7.298}, "sites": [["Sr", "2c", 0.25, 0.25, 0.3687], ["Zr", "2a", 0.75, 0.25, 0], ["Pt", "2c", 0.25, 0.25, 0.8253]], "relaxed_in": "r²SCAN", "starting_structure": "a calculated one from the Alexandria database"}, "values": {"plasma_frequency_eV": 3.6, "rms_fermi_velocity_1e5_m_per_s": 4.22, "resistivity_times_mean_free_path_1e-16_ohm_m2": 16.9, "lowest_plasma_frequency_eV": 1.38, "highest_plasma_frequency_eV": 4.3, "resistivity_times_mean_free_path_along_best_axis_1e-16_ohm_m2": 11.8, "resistivity_times_mean_free_path_along_worst_axis_1e-16_ohm_m2": 124}, "ground_state": {"method": "r²SCAN", "program": "dft", "energy_above_hull_meV_per_atom": 25, "magnetic_order": "none"}, "notes_on_the_results": {"notes": ["The plasma frequency is 4.30 eV in the ab plane and 1.38 along c, with a root mean square of 3.60. On their own k-mesh, these sums have 0.77 states per eV and atom at the Fermi level.", "The resistivity times λ is 11.8 × 10⁻¹⁶ Ω m² in the ab plane and 124 along c, with a harmonic mean of 16.9."]}, "run_times": {"this_property": ["r²SCAN single point with band energies, 2 runs (6 atoms, 256 k-points): 12 s (bands at 60 k-points) and 12 s (bands at 128 k-points) on 4 vCPUs (AMD EPYC).", "r²SCAN single point with band energies (6 atoms, 256 k-points, bands at 320 k-points): 11 s on 16 vCPUs (AMD EPYC).", "BoltzTraP2, band interpolation and Boltzmann transport, 2 runs (6 atoms, 4 bands): 2 s (60 irreducible k-points) and 2 s (128 irreducible k-points) on 4 vCPUs (Intel Xeon).", "Together these used 4.8 vCPU-minutes."]}}